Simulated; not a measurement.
{"formula": "InHfF6", "space_group": "Fm-3m", "property": "band gap and magnetic moments under pressure", "method": {"name": "r²SCAN, from cells of slightly less and more volume with the shape and atoms relaxed, at 0 K", "program": "dft", "known_error": "In our tests of r²SCAN on nine mostly stiff crystals without moments, the gap's dE/d ln V was on average 1.0 eV from the measured one and its dE/dP 7 meV per GPa, though a soft crystal's error per GPa can be many times that, and those tests say nothing of a magnet's slopes."}, "notes": ["The slopes leave out spin–orbit coupling, which can change them.", "The remaining notes are on the crystal's structure and ground state.", "r²SCAN can choose the wrong magnetic order, or give one to a crystal that really has none."], "caution": "Some of these results are doubtful; see the notes after them.", "structure": {"cell": {"a": 8.618}, "sites": [["In", "4a", 0, 0, 0], ["Hf", "4b", 0.5, 0.5, 0.5], ["F", "24e", 0.2675, 0, 0]], "relaxed_in": "r²SCAN", "starting_structure": "a calculated one from the Alexandria database"}, "values": {"gap_slope_with_pressure_meV_per_GPa": -32.4, "gap_slope_with_log_volume_eV": 1.94, "least_direct_gap_slope_with_log_volume_eV": 1.19, "log_moment_slope_with_log_volume": 0.44, "hydrostatic_bulk_modulus_GPa": 59.9}, "ground_state": {"method": "r²SCAN", "program": "dft", "energy_above_hull_meV_per_atom": 166, "band_gap_eV": 0.77, "band_gap_with_spin_orbit_eV": 0.78, "magnetic_order": "antiferromagnetic"}, "notes_on_the_results": {"notes": ["With 2% less and more volume (steps of 0.02 in ln V), and the shape and atoms relaxed, in the same magnetic order, the pressure changes by +1.26 and −1.14 GPa, which is a bulk modulus of 59.9 GPa.", "The r²SCAN gap changes by −42 meV when squeezed and by +36 meV when stretched, so dE/d ln V is 1.94 eV and dE/dP is −32.4 meV per GPa.", "The least direct gap changes by −25 meV when squeezed and by +22 meV when stretched, so its dE/d ln V is 1.19 eV and its dE/dP is −19.9 meV per GPa.", "The integral of the spin density's size, which is 0.12 μB per atom, changes by −0.94% when squeezed and by +0.83% when stretched, so d ln m/d ln V is 0.44.", "Its elastic constants didn't settle whether the structure is mechanically stable, and these results are for it with its symmetry kept.", "The remaining notes are on the crystal's structure and ground state.", "Where a spin is spread over several atoms, as here, the gap in r²SCAN was typically about half of HSE06's in our tests."]}, "run_times": {"this_property": ["r²SCAN relaxation in a fixed cell, 5 runs (16 atoms, 108 k-points, spin-polarised): from 9 s to 19 s (both of those: 2 steps) on 16 vCPUs, summing to 70 s.", "r²SCAN single point with band energies, 3 runs (16 atoms, 108 k-points, bands at 23 k-points, spin-polarised): 11 to 12 s each on 16 vCPUs (Intel Xeon), summing to 35 s.", "Together these used 28 vCPU-minutes."]}}